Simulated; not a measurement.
{"formula": "Tl2Mn(SeO4)2·6H2O", "space_group": "P2_1/c", "property": "relaxed structure and formation energy", "method": {"name": "r²SCAN+U (U = 1.7 eV on Mn)", "program": "our DFT code", "known_error": "On oxides and halides with a U in our tests, it missed measured formation enthalpies by 0.03 eV per atom and volumes by 1% on average. Its competing phases and elements may have used any of our builds. Put on one zero, their energies agreed within 0.13 meV per atom in nine of ten, but about one magnetic run in fifty ended in another state."}, "notes": ["The values with spin–orbit coupling rest on a further run, with no atom moved and the spins started along c. All the others leave it out. In our tests on six compounds, our DFT code and VASP differed by 0.01 eV per atom on average in the coupling's effect on the formation energy.", "The hull is built from a list of measured and predicted phases of these elements, in the same method. Most of those were relaxed by a learned potential and then loosely by DFT, which in a few left the potential's cell as it was.", "The energies of the metals with a U, and of O₂, F₂ and Cl₂, each have a shift that is fitted to measured formation enthalpies.", "The formation energy leaves out zero-point energy, which matters with so much hydrogen.", "A label such as H1 counts that element's sites, in the structure's order.", "Our list of phases has no other structure of this formula, so none was compared.", "In our tests on oxides of divalent Mn or Ni, the gap in r²SCAN with a U was mostly too narrow, by up to 1.8 eV.", "With spin–orbit coupling a gap in r²SCAN+U is usually too narrow, so it needn't be nearer the real one than the gap without.", "r²SCAN+U can choose the wrong magnetic order, or give one to a crystal that really has none."], "caution": "Some of these results are doubtful; see the notes after them.", "values": {"formation_energy_eV_per_atom": -1.122, "energy_above_hull_meV_per_atom": 3, "band_gap_eV": 3.27, "gap_is_direct": true, "least_direct_gap_eV": 3.27, "density_g_per_cm3": 3.91, "volume_Å3_per_atom": 11.74, "magnetic_order": "ferromagnetic", "kind_of_order_is_decided_in_this_method": false, "net_moment_μB_per_formula_unit": 5.0, "formation_energy_with_spin_orbit_eV_per_atom": -1.108, "band_gap_with_spin_orbit_eV": 3.12, "dimensions_of_bonding": 3, "is_polar": false, "nearest_neighbours_Å": {"H–O": 0.98, "Se–O": 1.64, "Mn–O": 2.14, "Tl–O": 2.78}, "neighbours": {"Tl": "7 O at 2.78 to 3.22 Å [1 more O at 3.38 Å]", "Mn": "6 O (2 at 2.14, 2 at 2.20 and 2 at 2.22 Å) [MnO₆ octahedron]", "H1, H2, H5 and H6": "1 O at 0.98 to 0.99 Å, facing 1 O at 1.69 to 1.75 Å (O–H···O 172 to 175°)", "H3 and H4": "1 O at 0.98 Å, facing 1 O at 1.79 to 1.81 Å (O–H···O 169 to 170°)", "Se": "4 O (1 at 1.64, 1 at 1.65 and 2 at 1.66 Å) [SeO₄ tetrahedron]", "O1 and O4": "1 Se at 1.64 to 1.66 Å and 1 Tl at 2.93 to 3.18 Å (Se–O–Tl 93 to 116°)", "O2 and O3": "2 H at 0.98 to 0.99 Å (106 to 107° apart), 1 Mn at 2.20 to 2.22 Å and 1 Tl at 3.05 to 3.22 Å (Mn–O–Tl 128 to 136°)", "O5": "2 H at 0.98 Å (106° apart) and 1 Mn at 2.14 Å", "O6": "1 Se at 1.66 Å and 1 Tl at 2.78 Å (Se–O–Tl 111°)", "O7": "1 Se at 1.65 Å and 2 Tl at 2.95 and 2.99 Å"}, "lowest_mixture_of_other_formulas": [{"formula": "H2O", "space_group": "Cmc2_1", "share_of_atoms": 0.581, "formation_energy_eV_per_atom": -1.094, "structure_is_from": "the Materials Project"}, {"formula": "Tl2SeO4", "space_group": "P2_12_12_1", "share_of_atoms": 0.226, "formation_energy_eV_per_atom": -0.995, "structure_is_from": "the Materials Project"}, {"formula": "Mn(SeO3)2", "space_group": "P2_1/c", "share_of_atoms": 0.145, "formation_energy_eV_per_atom": -1.211, "structure_is_from": "the Materials Project"}, {"formula": "MnO2", "space_group": "P4_2/mnm", "share_of_atoms": 0.048, "formation_energy_eV_per_atom": -1.836, "structure_is_from": "the Materials Project"}], "energy_above_that_mixture_meV_per_atom": 3}, "measured": ["Measured: density 3.833 g/cm³ (single crystal, 293 K)."], "structure": {"cell": {"a": 6.339, "b": 12.655, "c": 9.39, "beta": 104.95}, "sites": [["Tl", "4e", 0.3485, 0.1564, 0.6412], ["Mn", "2a", 0, 0, 0], ["H", "4e", 0.0015, 0.1907, 0.8526], ["H", "4e", 0.0685, 0.6016, 0.7678], ["H", "4e", 0.1041, 0.1234, 0.2546], ["H", "4e", 0.3242, 0.0867, 0.2205], ["H", "4e", 0.3367, 0.6449, 0.5226], ["H", "4e", 0.3458, 0.5613, 0.4009], ["Se", "4e", 0.266, 0.6324, 0.0877], ["O", "4e", 0.0316, 0.6755, 0.1128], ["O", "4e", 0.0302, 0.1171, 0.8299], ["O", "4e", 0.1732, 0.1084, 0.1748], ["O", "4e", 0.2262, 0.5643, 0.9343], ["O", "4e", 0.3037, 0.5708, 0.4935], ["O", "4e", 0.3908, 0.555, 0.2258], ["O", "4e", 0.4285, 0.7337, 0.0835]], "relaxed_in": "r²SCAN+U (U = 1.7 eV on Mn)", "before_relaxation": {"source": "a calculated one from the Open Quantum Materials Database", "space_group": "P2_1/c", "cell": {"a": 6.182, "b": 12.412, "c": 9.299, "beta": 105.38}, "sites": [["Tl", "4e", 0.3498, 0.1626, 0.6422], ["Mn", "2a", 0, 0, 0], ["H", "4e", 0.0009, 0.1928, 0.85], ["H", "4e", 0.0654, 0.5992, 0.7726], ["H", "4e", 0.0893, 0.1303, 0.2488], ["H", "4e", 0.3214, 0.0904, 0.2201], ["H", "4e", 0.3474, 0.6456, 0.5245], ["H", "4e", 0.3612, 0.5553, 0.4061], ["Se", "4e", 0.2681, 0.6298, 0.0891], ["O", "4e", 0.0283, 0.6761, 0.1189], ["O", "4e", 0.0356, 0.1169, 0.8282], ["O", "4e", 0.1668, 0.1162, 0.1694], ["O", "4e", 0.2183, 0.5569, 0.9338], ["O", "4e", 0.3153, 0.5681, 0.4991], ["O", "4e", 0.4058, 0.5521, 0.2316], ["O", "4e", 0.4354, 0.7344, 0.079]]}}, "notes_on_the_results": {"notes": ["DFT reaches this structure both by itself and after a learned potential has taken the relaxation's first steps. No distortion of lower symmetry was looked for, except any that an order of spins or orbitals brings, so the crystal may be unstable against one.", "The lowest orders that were compared lie within 1 meV per magnetic atom of each other, so in this method the crystal would order only below about 10 K, if at all, unless other pairs of spins couple more strongly.", "Through its 7 O, Tl shares an edge with 1 Se, and corners with 2 Tl, 2 Mn and 3 Se. Through its 6 O, Mn shares corners with 4 Tl. Through its 4 O, Se shares an edge with 1 Tl, and corners with 3 Tl.", "The formation energy is relative to hcp Tl, Mn's fitted energy, H₂ molecules, trigonal Se and O₂'s fitted energy.", "The magnetic order is undecided, since the lowest states are too close to rank with confidence.", "Occupations of the d shells' natural orbitals, out of 1 for each spin, with U = 1.7 eV on Mn: Mn, majority 1.00 × 3, 0.99 × 2 and minority 0.09, 0.08, 0.02, 0.01 × 2.", "The band gap is direct, at the zone-boundary point k = (0.5, 0, 0). Both edges of the gap belong to the majority spin. The valence bands are as high at the zone-boundary point k = (0.5, 0.5, 0), to within 0.01 eV. Here k is in the reciprocal axes of the conventional cell.", "Its band edges weren't searched for again with spin–orbit coupling, so its gap with that may be too wide."]}, "run_times": {"relaxation_and_ground_state": ["The learned potential PET-OMat, first guess at the structure, which DFT may not use (62 atoms): 20 s on 4 vCPUs (AMD EPYC).", "Our DFT code, r²SCAN+U single point, 10 runs (spin-polarised): from 13 s (62 atoms, 12 k-points, light settings) to 27 s (124 atoms, 6 k-points, light settings) on 16 vCPUs, summing to 3.3 min.", "Our DFT code, r²SCAN+U relaxation, 4 runs (62 atoms, spin-polarised): from 38 s (12 k-points, 7 steps) to 82 s (12 k-points, 10 steps) on 16 vCPUs (AMD EPYC), summing to 3.8 min.", "Our DFT code, r²SCAN+U single point with band energies, 3 runs (62 atoms, spin-polarised): from 30 s (12 k-points, bands at 15 k-points) to 2.2 min (63 k-points, bands at 71 k-points) on 16 vCPUs (AMD EPYC), summing to 3.6 min.", "Our DFT code, r²SCAN+U+SOC single point with band energies (62 atoms, 12 k-points, bands at 15 k-points): 75 s on 16 vCPUs (AMD EPYC).", "Together these used 3.2 vCPU-hours."]}}